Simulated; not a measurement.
{"formula": "RbBi(SO4)2", "space_group": "R-3", "property": "refractive index and optical absorption", "method": {"name": "r²SCAN by independent particles, moved to HSE06's gap, without excitons, local fields, phonons or spin–orbit coupling", "program": "dft", "known_error": "In our tests on 54 crystals with direct gaps over 1.2 eV, it missed the refractive index measured below the gap by 3% on average, while Abbe numbers were about a quarter too high, and absorption near the edge was often only half the measured."}, "notes": ["The onsets share the error of HSE06's gap. In our tests on 56 compounds of Tl, Pb or Bi, HSE06 without spin–orbit coupling missed the measured gap by 0.5 eV on average, and was usually too wide.", "Coordinates of k are in the reciprocal axes of the conventional cell.", "The remaining notes are on the crystal's structure and ground state.", "With spin–orbit coupling a gap in r²SCAN is usually too narrow, so it needn't be nearer the real one than the gap without."], "caution": "Some of these results are doubtful; see the notes after them.", "values": {"refractive_index_at_long_wavelengths": 1.72, "electronic_permittivity": 2.96, "refractive_index_at_589_nm": 1.74, "refractive_index_at_589_nm_by_polarisation": {"across c": 1.74, "along c": 1.76}, "birefringence_at_long_wavelengths": 0.017, "birefringence_at_589_nm": 0.019, "abbe_number": 41, "onset_of_direct_absorption_at_1_per_μm_eV": 6.08, "onset_above_band_gap_eV": 0.07, "onset_of_direct_absorption_at_10_per_μm_eV": 6.08, "direct_absorption_at_589_nm_per_μm": 0, "efficiency_of_an_ideal_solar_cell_0.5_μm_thick_by_direct_absorption_percent": 0.0}, "structure": {"cell": {"a": 5.11, "c": 24.616}, "sites": [["Rb", "3a", 0, 0, 0], ["Bi", "3b", 0, 0, 0.5], ["S", "6c", 0, 0, 0.2451], ["O", "6c", 0, 0, 0.3039], ["O", "18f", -0.0076, 0.2703, 0.2237]], "relaxed_in": "r²SCAN", "starting_structure": "a calculated one, made by putting other elements into a structure from the Materials Project or the Crystallography Open Database and relaxing it with the learned potential PET-OMat"}, "ground_state": {"method": "r²SCAN", "program": "dft", "energy_above_hull_meV_per_atom": 0, "magnetic_order": "none"}, "notes_on_the_results": {"notes": ["Every transition is moved up by 0.89 eV, which makes the least direct gap 6.08 eV, as in HSE06. The band gap in HSE06 is 6.01 eV, and without phonons nothing is absorbed between the two.", "The transition across r²SCAN's least direct gap, at a point near k = (0.01, 0.3, 0.56), is allowed: its Kane energy 2|p|²/m is 1.05 eV, as a mean over polarisations (1.4 across c and 0.37 along c).", "Up to 13 eV, the mean ε₂, smoothed by 0.1 eV, has 7 peaks, of which the lowest in energy and the most prominent are 4.2 at 6.3 eV, 4.3 at 6.8 eV, 5.0 at 8.6 eV and 2.7 at 11.1 eV.", "Spin–orbit coupling, which is left out, narrows the least direct gap by 1.40 eV, and may move the onsets by as much.", "The remaining notes are on the crystal's structure and ground state.", "Without spin–orbit coupling, a wide gap in r²SCAN of an oxide of Bi is typically within about 10% of the measured edge of absorption."]}, "run_times": {"this_property": ["HSE06 single point with band energies (12 atoms, 32 k-points, bands at 3 k-points): 14 s on 16 vCPUs (AMD EPYC).", "r²SCAN single point with independent-particle optics (12 atoms, 108 k-points, 81 bands, k·p interpolation between the k-points): 24 s on 4 vCPUs (Intel Xeon).", "r²SCAN single point with independent-particle optics (12 atoms, 108 k-points, 1 k-point for the optics, 25 empty bands): 8 s on 4 vCPUs (AMD EPYC).", "Together these used 5.9 vCPU-minutes."]}}